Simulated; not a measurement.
{"formula": "Tb6CoTe2", "space_group": "Pmc2_1", "property": "magnetic ground state among collinear orders", "method": {"name": "r²SCAN+rVV10", "program": "our DFT code", "known_error": "On metals of V to Ni other than oxides and halides in our tests, it told rightly whether a magnet has a net moment or is an antiferromagnet in 82 of 96, made strong magnets' net moments 14% too large on average, and gave moments to 13 of 22 that have no magnetic order. Its competing phases and elements may have used one too. Put on one zero, their energies agreed within 0.13 meV per atom in nine of ten, but about one magnetic run in fifty ended in another state."}, "notes": ["The moments are spins alone, and a site's is that within a sphere whose radius is about 0.4 of its atom's shortest bond.", "A label such as Tb2 counts that element's sites, in the structure's order.", "The values with spin–orbit coupling rest on a further run, with no atom moved and the spins started along c. All the others leave it out. That run, and the one without it on the same k-points, are VASP's in r²SCAN, since our DFT code can't add it with our PAW files that hold 4f electrons in the core. VASP's hold them there too.", "Tb is calculated as trivalent, with its 4f electrons held in the core, so their moment and levels are left out. Its PAW file is pslibrary's, regenerated with an added f projector that was set by agreement with VASP.", "The ground state's values with spin–orbit coupling are our DFT code's without it, plus the changes that VASP finds in r²SCAN, since our DFT code can't add it with our PAW files that hold 4f electrons in the core.", "r²SCAN+rVV10 can give a metal moments that are too large, or that the real one lacks, and can choose the wrong order."], "caution": "Some of these results are doubtful; see the notes after them.", "structure": {"cell": {"a": 3.925, "b": 14.325, "c": 8.395}, "sites": [["Tb", "2a", 0, 0.0448, 0], ["Tb", "2a", 0, 0.2498, 0.3856], ["Tb", "2a", 0, 0.4451, 0.9805], ["Tb", "2b", 0.5, 0.1357, 0.6788], ["Tb", "2b", 0.5, 0.2459, 0.0251], ["Tb", "2b", 0.5, 0.3687, 0.6621], ["Co", "2a", 0, 0.2699, 0.8058], ["Te", "2b", 0.5, 0.0825, 0.2952], ["Te", "2b", 0.5, 0.4164, 0.2832]], "relaxed_in": "r²SCAN+rVV10", "starting_structure": "a calculated one from the Materials Project"}, "values": {"magnetic_order_without_4f_moments": "antiferromagnetic", "kind_of_order_is_decided_in_this_method": true, "net_moment_without_4f_moments_μB_per_formula_unit": 0.0, "site_moments_without_4f_moments_μB": {"Tb2": [0.13, -0.13], "Tb4": [0.06, -0.06], "Co": [0.79, -0.79]}, "with_spin_orbit": {"sizes_of_spin_moments_without_4f_moments_μB": {"Co": 0.51}}, "without_it_on_the_same_k_points": {"sizes_of_spin_moments_without_4f_moments_μB": {"Co": 0.8}}, "list_of_orders_from_another_structure_or_filling": [{"order": "the ground state's order (spins opposed in none of the Co–Co pairs at 3.94 Å and 1/3 at 8.31 Å)", "energy_meV_per_magnetic_atom": -2.0}, {"order": "spins opposed in none of the Co–Co pairs at 3.94 Å and 2/3 at 8.31 Å (1.0 μB on Co)", "energy_meV_per_magnetic_atom": -0.3}, {"order": "parallel spins (1.0 μB on Co)", "energy_meV_per_magnetic_atom": 0}, {"order": "spins opposed in half of the Co–Co pairs at 3.94 Å and none at 8.31 Å", "energy_meV_per_magnetic_atom": 6.3}, {"order": "spins opposed in all of the Co–Co pairs at 3.94 Å and none at 8.31 Å", "energy_meV_per_magnetic_atom": 42}]}, "ground_state": {"method": "r²SCAN+rVV10", "program": "our DFT code", "energy_above_hull_meV_per_atom": 3}, "notes_on_the_results": {"notes": ["By their coarse meshes of k-points, the list's energies can be several meV off.", "The runs in the list of orders had another structure, spin state or filling of the orbitals than the ground state, so their energies don't measure the coupling of its spins.", "The crystal's relaxation began in space group P-62m with 9 atoms in the primitive cell, and didn't keep that symmetry.", "Spins are parallel out to 8.75 Å, and opposed in all of the Co–Co pairs at 8.80 Å and in none at 9.27 Å. The spins form (010) layers 6.6 to 7.7 Å apart, two up and two down. In the usual hexagonal axes of the undistorted crystal, they are (100) layers.", "This is the lowest state found from seven collinear starts. The list's distances and energies, per Co, are from rougher runs with fewer k-points, on the structure to which parallel spins first relaxed. With the two compared states relaxed and with the full k-points, this state lies 10.3 meV per Co below parallel spins. The list leaves out further states, from +44 up.", "Parallel spins gain 34 meV per Co by a distortion that changes the crystal's symmetry, to which an opposed order led, and the comparison allows for that."]}}